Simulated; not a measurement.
{"subject": "Diffusion of one B adatom on bare Ge(100), with buckled dimers (p(2×2))", "series": ["Adatoms on bare Ge(100), with buckled dimers (p(2×2)), in which the adatom changes", "B adatoms on bare faces of compounds and semiconductors, in which the substrate changes"], "substrate": "The cell has Ge₅₆H₁₆ and one adatom, in 11.31 × 11.31 Å at 90°, and is 25.2 Å high. The slab was cut from the bulk crystal, with 7 atomic layers and an H-capped back. The lowest 2 layers and their H are held. Its lattice constants are r²SCAN+rVV10's. The p(2×2) buckling stands in for the real face's closely related c(4×2). The clean slab was relaxed in each semilocal method, also from one random shake, after which it distorted by up to 0.13 Å in PBEsol (which lowers the cell by 0.02 eV). Each method keeps its own lowest structure, and the others' began from r²SCAN+rVV10's.", "method": {"r²SCAN+rVV10": "Plane-wave PAW in the DFT code, with a cutoff of 510 eV (the middle of a smooth one), 2 × 2 k-points shifted off Γ, Gaussian smearing of 0.01 eV extrapolated to zero, and a dipole correction. Spin is collinear, with a free moment. Each site and saddle is converged to 0.03 eV/Å on DFT's own forces, and each saddle's DFT curvature along its path is negative or nearly zero, unless a doubt says otherwise. Forces had an SCF tolerance of 1e-6 eV an atom, which is looser than the default. Each energy had the default, and the program's search for lower electronic states.", "rev-vdW-DF2": "Converged in the same way in the same cell, with a cutoff of 510 eV. Its points began at r²SCAN+rVV10's, and it had no search of its own for other sites or paths.", "PBEsol": "Converged in the same way in the same cell, with a cutoff of 510 eV. Its points began at r²SCAN+rVV10's, and it had no search of its own for other sites or paths.", "HSE06+D3(BJ)": "Single points on r²SCAN+rVV10's structures, at 510 eV, with the search for lower electronic states. D3 has its published weights, under which its coefficients can jump along a path, so the barriers are HSE06's without it. Only each route's highest saddle was repeated.", "search": "The learned potential PET-MAD-S v1.6.0, corrected to this case's 156 r²SCAN+rVV10 points, proposed the structures. From 19 unlike places it found 7 sites and traced 20 paths between sites. Exchange with the surface's atoms isn't covered. Every energy here is DFT's, but which sites a saddle joins, and the stability of each point in other directions, rest on that corrected potential. One more round let routes stop at minima beneath the surface that lie above the lowest site, and gave no clearly lower route on the corrected potential.", "left_out": "The energies have no zero-point or thermal part, and no spin–orbit coupling. The cell is neutral, and the surface has no defects but those named."}, "known_errors": ["Against 87 measured barriers on flat faces, mostly of metals, r²SCAN+rVV10's median error is 26% (0.08 eV), more often too high than too low, which misses our mark of 20%. Between cases that share an adatom or a substrate and differ by over 0.1 eV, it has the right order in 169 of 186 pairs, with a mean error of 47% of the mean difference. The measurements have errors too, and those of different laboratories sometimes differ severalfold. Only 9 of them aren't on metals (Ge(001), Si(001), TiO2(110), graphene), and there the median error is 31% (0.09 eV), or 26% in PBEsol.", "Against 26 measured adsorption energies of metal atoms, nearly all on metals, r²SCAN+rVV10's median error is 26% (0.53 eV; always guessing the measured median gives 15%), and it binds too strongly in 21. That misses our mark of 10%.", "A harder search from other starts, begun on another potential, was made for 19 random cases of this sort (4 slower ones, on the less symmetric faces above all, had not ended, and may do worse). It changed 1 of 18 barriers by over 0.03 eV (+0.12 eV), and 3 more had a value in only one of the searches. Rearranged structures are only met by chance, and it met one over 0.1 eV below the usual search's lowest in 4 of those cases. In one its lowest site was 0.1 eV (3%) lower.", "Thicker or wider slabs of this sort weren't tried with an adatom."], "meanings": "An adsorption energy is from the clean slab and the free atom, and is negative where the atom binds. A barrier for hopping is the highest saddle on the lowest route that was found from the adatom's lowest site to a copy of it, less that site's energy. A structure counts as rearranged, and not as a site, if an atom of the slab has left its place, or if the adatom lies over 2 Å below where it would touch the slab from above (by covalent radii).", "doubts": ["Some of these results are doubtful; see the notes after them."], "energies_eV": {"barrier for hopping, in any other direction": {"r²SCAN+rVV10": 0.936, "rev-vdW-DF2": 0.634, "PBEsol": 0.612, "HSE06": 0.904}, "adsorption energy": {"r²SCAN+rVV10": -3.896, "rev-vdW-DF2": -3.835, "PBEsol": -4.206, "HSE06+D3(BJ)": -3.641}, "adsorption energy in the rearranged structure": {"r²SCAN+rVV10": -4.504}}, "not_found": ["r²SCAN+rVV10 has no barrier for hopping in the easiest direction, as it didn't converge on a saddle at the top of the path."], "agreement_between_methods": ["The adsorption energy spans 0.565 eV among these 4 methods, or 15% of their mean size.", "They agree on the sign of each energy that more than one of them gives."], "routes_in_r²SCAN+rVV10": {"barrier for hopping, in any other direction": "The route runs across the dimer rows. On the corrected potential the route has 6 moves, of 3.5, 1.5, 1.5, 0.5, 1.5 and 1.5 Å, and advances by (5.7, -5.6) Å."}, "sites_and_saddles_in_r²SCAN+rVV10": {"lowest site": {"nearest_neighbours_A": "1 Ge at 1.99, 1 Ge at 2.01, 1 Ge at 2.15", "height_over_the_clean_slab's_outermost_atom_A": 0.13, "most_displaced_atom_of_the_slab": "Ge, by 0.53 Å", "adatom's_Bader_charge_e": -0.35, "adatom's_Hirshfeld_moment_muB": 0.04, "cell's_moment_muB": 1.0, "highest_filled_and_lowest_empty_level_at_the_sampled_k_points_from_the_vacuum_eV": {"r²SCAN+rVV10": [-5.02, -4.57], "HSE06+D3(BJ)": [-5.08, -4.34]}, "atoms_around_the_adatom_A": "B 0.00 0.00 0.00; Ge -0.93 -1.69 -0.47; Ge 1.72 0.92 -0.47; Ge -0.08 0.08 -2.15; Ge 0.87 -3.57 -0.09; Ge 3.59 -0.78 -0.61; Ge 1.36 -1.31 -3.45; Ge -1.64 1.68 -3.16; Ge 2.51 -2.66 -1.74"}, "saddle of the hop in another direction": {"energy_over_the_lowest_site_eV": 0.936, "nearest_neighbours_A": "1 Ge at 1.99, 1 Ge at 2.01, 1 Ge at 2.07", "height_over_the_clean_slab's_outermost_atom_A": -1.23, "most_displaced_atom_of_the_slab": "Ge, by 1.22 Å, with its neighbours 1 B at 2.01, 1 Ge at 2.47, 1 Ge at 2.48, 1 Ge at 2.78 Å", "adatom's_Bader_charge_e": -0.45, "adatom's_Hirshfeld_moment_muB": 0.1, "cell's_moment_muB": 1.0, "highest_filled_and_lowest_empty_level_at_the_sampled_k_points_from_the_vacuum_eV": {"r²SCAN+rVV10": [-4.83, -4.58], "HSE06+D3(BJ)": [-4.85, -4.41]}, "adatom's_rough_share_of_the_motion_along_the_path": 0.33, "atoms_around_the_adatom_A": "B 0.00 0.00 0.00; Ge -1.93 0.48 0.01; Ge 1.34 -1.39 0.56; Ge 0.33 -0.67 -1.93; Ge -0.42 2.53 0.28; Ge 1.61 0.81 -3.31; Ge -2.75 2.01 -1.84; Ge 1.05 -3.82 0.13; Ge 3.64 -0.95 1.34; Ge -3.67 -0.26 1.57; Ge -1.27 -2.11 -3.16; Ge 1.58 3.73 -0.45; Ge 2.96 2.20 -1.79"}, "other site 1": {"energy_over_the_lowest_site_eV": 0.137, "nearest_neighbours_A": "1 Ge at 1.97, 1 Ge at 1.99, 1 Ge at 2.12", "height_over_the_clean_slab's_outermost_atom_A": 0.51, "most_displaced_atom_of_the_slab": "Ge, by 1.37 Å, with its neighbours 1 B at 2.12, 1 Ge at 2.58, 1 Ge at 2.62 Å", "adatom's_Bader_charge_e": -0.42, "adatom's_Hirshfeld_moment_muB": 0.0, "atoms_around_the_adatom_A": "B 0.00 0.00 0.00; Ge 0.25 -1.69 -0.97; Ge -1.74 0.59 -0.78; Ge 1.89 0.95 0.20; Ge 2.01 -0.31 -2.09; Ge -0.88 2.37 -2.22; Ge 1.18 3.03 -1.15; Ge 0.63 0.97 -3.67; Ge -3.51 -0.55 -2.11; Ge -1.02 -3.43 -2.13"}, "rearranged structure": {"energy_over_the_lowest_site_eV": -0.608, "nearest_neighbours_A": "1 Ge at 2.01, 1 Ge at 2.05, 1 Ge at 2.10", "height_over_the_clean_slab's_outermost_atom_A": -0.84, "most_displaced_atom_of_the_slab": "Ge, by 1.88 Å, with its neighbours 1 B at 2.01, 1 Ge at 2.47 Å", "adatom's_Bader_charge_e": -0.49, "adatom's_Hirshfeld_moment_muB": 0.07, "cell's_moment_muB": 1.0, "highest_filled_and_lowest_empty_level_at_the_sampled_k_points_from_the_vacuum_eV": {"r²SCAN+rVV10": [-4.77, -4.53]}, "atoms_around_the_adatom_A": "B 0.00 0.00 0.00; Ge 0.13 1.11 1.67; Ge -1.03 -1.61 -0.75; Ge 1.61 1.04 -0.86; Ge -1.87 2.05 0.56; Ge -2.40 -0.37 -2.37; Ge 0.35 2.46 -2.41; Ge 0.38 -3.15 -2.10; Ge 2.57 2.79 0.77; Ge 3.23 -0.36 -2.12; Ge -2.77 -2.69 0.79; Ge -3.71 1.05 -0.80; Ge -1.08 1.09 -3.79; Ge -1.03 3.86 -0.88"}}, "clean_surface": {"band_edges_on_a_Γ_centred_2x2_mesh_from_the_vacuum_eV": {"r²SCAN+rVV10": [-4.95, -4.65], "HSE06+D3(BJ)": [-5.05, -4.41]}, "the_same_at_the_k_points_of_the_adatom's_runs,_which_can_miss_the_edges": {"r²SCAN+rVV10": [-5.0, -4.58], "HSE06+D3(BJ)": [-5.1, -4.34]}}, "free_atom": {"moment_muB": {"r²SCAN+rVV10": 1.0, "rev-vdW-DF2": 1.0, "PBEsol": 1.0, "HSE06+D3(BJ)": 1.0}}, "notes_on_the_results": {"doubts": ["The search in r²SCAN+rVV10 ended with a site or path that DFT hadn't converged and that might change a barrier.", "r²SCAN+rVV10 converged on a lower minimum than the one given, which the search's last paths don't include, so it may have missed a lower site.", "The search met a structure in which the atom has gone beneath the surface, or displaced or reacted with its atoms, and which is 0.61 eV lower in r²SCAN+rVV10. So any barriers are those of a metastable adatom, and the barrier to that structure, which wasn't calculated, may be lower.", "In r²SCAN+rVV10 a path between sites that is lower than the hop leads down into a rearranged structure, on the corrected potential. It wasn't counted as a hop, so the atom may well sink or react before it hops, and no rates are given.", "In r²SCAN+rVV10 the other site 1 has partly filled or nearly touching levels, so the energy and moment there may depend on the cell and the k-mesh, and no polaron was sought.", "For the saddle of the hop in another direction, the program warned in HSE06+D3(BJ) that D3's coefficients switch near this geometry, which affects the adsorption energy."]}, "run_times": ["r²SCAN+rVV10 relaxation of a clean slab (72 atoms): 146 s on 16 vCPUs (AMD EPYC).", "search for sites and paths on the learned potential PET-MAD-S v1.6.0 (73 atoms): 606 s on 8 vCPUs (AMD EPYC).", "r²SCAN+rVV10 single points that steer the search in the DFT code, 33 runs (73 atoms): 10 to 20 s each on one H100.", "search for sites and paths on the learned potential PET-MAD-S v1.6.0, corrected to the DFT points so far (73 atoms): 3,630 s on 8 vCPUs (AMD EPYC).", "search for sites and paths on the learned potential PET-MAD-S v1.6.0, corrected to the DFT points so far, 9 runs (73 atoms): 541 to 2,755 s each on 16 vCPUs (AMD EPYC, Intel Xeon).", "r²SCAN+rVV10 points that settle a minimum, and its search for lower states, in the DFT code, 5 runs (73 atoms): 32 to 77 s each on one H100.", "r²SCAN+rVV10 points that settle a saddle, and its search for lower states, in the DFT code, 10 runs (73 atoms): 38 to 119 s each on one H100.", "r²SCAN+rVV10 single point of a clean slab, with the search for lower states, in the DFT code (72 atoms): 133 s on 16 vCPUs (AMD EPYC).", "r²SCAN+rVV10 states of a free atom in the DFT code (1 atoms): 610 s on 8 vCPUs (Intel Xeon).", "r²SCAN+rVV10 single point of a clean slab, for its band edges, in the DFT code (72 atoms): 8 s on one H100.", "rev-vdW-DF2 relaxation of a clean slab, 2 runs (72 atoms): 37 to 147 s each on 16 vCPUs (AMD EPYC).", "rev-vdW-DF2 single point of a clean slab, with the search for lower states, in the DFT code (72 atoms): 95 s on 16 vCPUs (AMD EPYC).", "rev-vdW-DF2 states of a free atom in the DFT code (1 atoms): 154 s on 8 vCPUs (AMD EPYC 9755).", "rev-vdW-DF2 points that settle a minimum, and its search for lower states, in the DFT code (73 atoms): 65 s on one H100.", "rev-vdW-DF2 points that settle a saddle, and its search for lower states, in the DFT code (73 atoms): 50 s on one H100.", "PBEsol relaxation of a clean slab, 2 runs (72 atoms): 24 to 127 s each on 16 vCPUs (AMD EPYC).", "PBEsol single point of a clean slab, with the search for lower states, in the DFT code (72 atoms): 81 s on 16 vCPUs (AMD EPYC).", "PBEsol states of a free atom in the DFT code (1 atoms): 92 s on 8 vCPUs (AMD EPYC).", "PBEsol points that settle a minimum, and its search for lower states, in the DFT code (73 atoms): 52 s on one H100.", "PBEsol points that settle a saddle, and its search for lower states, in the DFT code (73 atoms): 37 s on one H100.", "HSE06+D3(BJ) single point of a clean slab, with the search for lower states, in the DFT code (72 atoms): 41 s on one H200.", "HSE06+D3(BJ) states of a free atom in the DFT code (1 atoms): 229 s on 8 vCPUs (Intel Xeon).", "HSE06+D3(BJ) single point of a clean slab, for its band edges, in the DFT code (72 atoms): 12 s on one H200.", "HSE06+D3(BJ) single points, with the search for lower states, in the DFT code (73 atoms): 108 s on one H100."]}